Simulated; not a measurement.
{"formula": "Fe3Co3Si2", "space_group": "R3m", "property": "magnetocrystalline anisotropy and orbital moments", "method": {"name": "r²SCAN with spin–orbit coupling, in the projected form, by second variation, summed by tetrahedra", "program": "dft", "known_error": "On 20 ferromagnetic metals in our tests, given their measured structures and orders, it had the measured easy direction for 16 and the anisotropy constant within a factor of two for 10, but another order can reverse its sign. r²SCAN has no unique form for spins that can tilt. On 60 random magnets with small cells, in the DFT code but with smearing, older PAW data and coarser k-meshes, the spin–orbit part in its multicollinear form, which we trust less, differed from the projected form's by a median of 21%, and had the other sign for 6. In the projected form, second variation came within 10% of self-consistent runs for 56 of the 58 of those that had both."}, "notes": ["The anisotropy is for 0 K, and includes the dipolar energy. We haven't tested the orbital moments against measurements.", "An element's sites are numbered as they come in the structure.", "The remaining notes are on the crystal's structure and ground state.", "r²SCAN can give a metal moments that are too large, or that the real one lacks, and can choose the wrong order."], "caution": "Some of these results are doubtful; see the notes after them.", "structure": {"cell": {"a": 3.943, "c": 19.337}, "sites": [["Fe", "3a", 0, 0, 0], ["Fe", "3a", 0, 0, 0.1241], ["Fe", "3a", 0, 0, 0.4988], ["Co", "3a", 0, 0, 0.373], ["Co", "3a", 0, 0, 0.6244], ["Co", "3a", 0, 0, 0.8755], ["Si", "3a", 0, 0, 0.2483], ["Si", "3a", 0, 0, 0.7504]], "relaxed_in": "r²SCAN", "starting_structure": "a calculated one from the Materials Project"}, "values": {"anisotropy_constant_MJ_per_m3": 0.029, "anisotropy_energy_meV_per_magnetic_atom": 0.0026, "easy_axis": "c", "direction_is_clear_of_the_k_point_error": false, "spin_magnetisation_T": 1.48, "orbital_moments_μB": {"spins along c": {"Fe1": 0.041, "Fe2": 0.019, "Fe3": 0.042, "Co1": 0.038, "Co2": 0.034, "Co3": 0.033, "Si1": -0.002, "Si2": -0.002}, "spins along a": {"Fe1": 0.042, "Fe2": 0.02, "Fe3": 0.041, "Co1": 0.036, "Co2": 0.034, "Co3": 0.035, "Si1": -0.002, "Si2": -0.002}}}, "measured": ["Measured on Fe1.5Co1.5Si (alloy, Fm-3m): saturation moment per atom 1.405 μB (1.8 K, SQUID magnetometry)."], "ground_state": {"method": "r²SCAN", "program": "dft", "energy_above_hull_meV_per_atom": 0, "magnetic_order": "ferromagnetic"}, "notes_on_the_results": {"notes": ["Spin–orbit coupling is added to the collinear state by second variation. In r²SCAN the spin moments within atomic spheres are Fe1 2.96, Fe2 1.72, Fe3 2.89, Co1 1.38, Co2 1.36, Co3 1.28, Si1 −0.04, Si2 −0.04 μB. The magnetic atoms are taken to be those of Fe1, Fe2, Fe3, Co1, Co2 and Co3.", "The easy axis comes out as c. Spins at right angles to it, along a, cost 0.0026 meV per magnetic atom more, so K = 0.0288 MJ/m³, to within about 0.0156 from the k-points and how they are summed. K is too near its error, so which direction is easier isn't settled.", "In meV per magnetic atom, the energy along a less that along c is made of +0.0026 from spin–orbit coupling in second variation with smearing, +0.0000 from removing the smearing and −0.0001 from the dipolar fields between the atoms (without a sample's shape). Half the change in each element's spin–orbit energy is Fe +0.0013, Co +0.0013, Si +0.0000. That splits what two elements cause together equally between them, and would add up to the first part if second order were exact.", "Orbital moments are means over a site's atoms, projected on orthogonalised (Löwdin) atomic orbitals, in second variation, and positive where parallel to the atom's spin.", "The anisotropy field 2|K|/M would be 0.049 T and the hardness 0.13, but no field, magnetic hardness or energy product is given as a value, since K's sign isn't settled.", "The dipolar part is summed over the spin density of the run without spin–orbit coupling. It leaves out each atom's field on itself, taking an atom to be all the points that lie nearest to it.", "In its projected form, r²SCAN sees the spin density only along the direction that is being tested, so a tilt of the spins away from that direction has no exchange field.", "The finest k-mesh has 13,500 points. The directions' energies are summed on it by tetrahedra, which have no smearing but converge more slowly with the k-mesh. The density, the spin and orbital moments and the elements' shares have a Gaussian smearing of 0.1 eV. The PAW data and the cutoff, of 561 eV, are the defaults of the DFT code."]}, "run_times": {"this_property": ["r²SCAN single point (8 atoms, 500 k-points, spin-polarised): 39 s on 4 vCPUs (Intel Xeon).", "NumPy and SciPy, dipolar sum over the spin density: 4 s on 4 vCPUs (Intel Xeon).", "r²SCAN single point with force-theorem magnetic anisotropy, continued from the converged state, 2 runs (8 atoms, 500 k-points, spin-polarised): 5.6 min (4,000-point k-mesh for the non-self-consistent bands) and 13 min (13,500-point k-mesh for the non-self-consistent bands) on 4 vCPUs (Intel Xeon).", "Together these used 76 vCPU-minutes."]}}